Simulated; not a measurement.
{"formula": "Ti5MnCo4", "space_group": "P4/mmm", "property": "magnetocrystalline anisotropy and orbital moments", "method": {"name": "r²SCAN with spin–orbit coupling, in the projected form, by second variation, summed by tetrahedra", "program": "dft", "known_error": "On 20 ferromagnetic metals in our tests, given their measured structures and orders, it had the measured easy direction for 16 and the anisotropy constant within a factor of two for 10, but another order can reverse its sign. r²SCAN has no unique form for spins that can tilt. On 60 random magnets with small cells, in the DFT code but with smearing, older PAW data and coarser k-meshes, the spin–orbit part in its multicollinear form, which we trust less, differed from the projected form's by a median of 21%, and had the other sign for 6. In the projected form, second variation came within 10% of self-consistent runs for 56 of the 58 of those that had both."}, "notes": ["These values belong to the calculated collinear order, which may well not be the real one, and another order would have others.", "The anisotropy is for 0 K, and includes the dipolar energy. We haven't tested the orbital moments against measurements.", "An element's sites are numbered as they come in the structure.", "The remaining notes are on the crystal's structure and ground state.", "r²SCAN can give a metal moments that are too large, or that the real one lacks, and can choose the wrong order."], "caution": "Some of these results are doubtful; see the notes after them.", "values": {"anisotropy_constant_MJ_per_m3": -0.017, "anisotropy_energy_meV_per_magnetic_atom": -0.0034, "easy_plane_at_right_angles_to": "c", "direction_is_clear_of_the_k_point_error": true, "field_that_turns_it_out_of_the_plane_T": 0.16, "spin_magnetisation_T": 0.26, "orbital_moments_μB": {"spins along c": {"Ti1": -0.012, "Ti2": -0.013, "Ti3": -0.006, "Co1": 0.043, "Co2": 0.04}, "spins along a": {"Ti1": -0.012, "Ti2": -0.013, "Ti3": -0.007, "Co1": 0.043, "Co2": 0.039}}}, "structure": {"cell": {"a": 2.979, "c": 14.892}, "sites": [["Ti", "1a", 0, 0, 0], ["Ti", "2g", 0, 0, 0.2016], ["Ti", "2g", 0, 0, 0.404], ["Mn", "1d", 0.5, 0.5, 0.5], ["Co", "2h", 0.5, 0.5, 0.1007], ["Co", "2h", 0.5, 0.5, 0.2993]], "relaxed_in": "r²SCAN", "starting_structure": "a calculated one from the Alexandria database"}, "ground_state": {"method": "r²SCAN", "program": "dft", "energy_above_hull_meV_per_atom": 0, "magnetic_order": "ferromagnetic", "kind_of_order_is_decided_in_this_method": false}, "notes_on_the_results": {"notes": ["Spin–orbit coupling is added to the collinear state by second variation. In r²SCAN the spin moments within atomic spheres are Ti1 −0.30, Ti2 −0.31, Ti3 −0.17, Mn 0.04, Co1 1.41, Co2 1.26 μB. The magnetic atoms are taken to be those of Co1 and Co2.", "The spins lie in the plane at right angles to c. Along c they cost 0.0034 meV per magnetic atom more, so K = −0.0165 MJ/m³, to within about 0.0041 from the k-points and how they are summed.", "In meV per magnetic atom, the energy along a less that along c is made of −0.0003 from spin–orbit coupling in second variation with smearing, −0.0004 from removing the smearing and −0.0028 from the dipolar fields between the atoms (without a sample's shape). Half the change in each element's spin–orbit energy is Ti +0.0001, Mn +0.0010, Co −0.0013. That splits what two elements cause together equally between them, and would add up to the first part if second order were exact. The shares leave out what removing the smearing adds, so they are at best a rough guide to which element causes the anisotropy.", "Orbital moments are means over a site's atoms, projected on orthogonalised (Löwdin) atomic orbitals, in second variation, and positive where parallel to the atom's spin.", "As a magnet it has no easy axis, and so no magnetic hardness.", "The elements' parts nearly cancel, so second variation may be far off a self-consistent result.", "The dipolar part is summed over the spin density of the run without spin–orbit coupling. It leaves out each atom's field on itself, taking an atom to be all the points that lie nearest to it. With touching spheres as the atoms, it would be −0.0025 meV per magnetic atom, in place of −0.0028.", "In its projected form, r²SCAN sees the spin density only along the direction that is being tested, so a tilt of the spins away from that direction has no exchange field.", "The finest k-mesh has 4,056 points. The directions' energies are summed on it by tetrahedra, which have no smearing but converge more slowly with the k-mesh. The density, the spin and orbital moments and the elements' shares have a Gaussian smearing of 0.1 eV. The PAW data and the cutoff, of 561 eV, are the defaults of the DFT code.", "The remaining notes are on the crystal's structure and ground state.", "The magnetic order is undecided, since the lowest states are too close to rank with confidence."]}, "run_times": {"this_property": ["r²SCAN single point (10 atoms, 507 k-points, spin-polarised): 25 s on 4 vCPUs (Intel Xeon).", "NumPy and SciPy, dipolar sum over the spin density: 4 s on 4 vCPUs (Intel Xeon).", "r²SCAN single point with force-theorem magnetic anisotropy, continued from the converged state (10 atoms, 507 k-points, 4,056-point k-mesh for the non-self-consistent bands, spin-polarised): 3.9 min on 4 vCPUs (Intel Xeon).", "Together these used 18 vCPU-minutes."]}}